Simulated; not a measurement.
{"formula": "CdV3O7", "space_group": "Pnma", "property": "Bader charges", "method": {"name": "r²SCAN+U (U = 1 eV on V), with Bader's analysis of the density", "program": "our DFT code", "known_error": "In our tests on over 100 crystals, our DFT code's and VASP's mean charges of an element differed by 0.01 e in the median, and by about 0.3 e at most, in perchlorates, where our DFT code's match a calculation with all the electrons."}, "notes": ["Sites are numbered by element in the order of the structure's list, and are given only where an element's atoms differ by 0.05 e or more.", "A Bader charge is not an oxidation state: in a salt it's usually smaller, and in an alloy it also counts how the atoms share the space.", "Our own script averages the atoms' charges, and gives any maximum of the density on a bond between two like atoms of a non-metal or metalloid to those atoms.", "The remaining notes are on the crystal's structure and ground state.", "r²SCAN+U can choose the wrong magnetic order, or give one to a crystal that really has none.", "A U can give moments to a compound with one d electron that really has none, as it does the metal SrVO₃, and VO₂, whose ions really pair."], "values": {"mean_charges_e": {"Cd": 1.44, "V": 2.11, "O": -1.11}, "charges_of_unlike_sites_e": {"O1": -0.94, "O2": -0.96, "O3": -1.23, "O4": -1.24}, "mean_basin_volumes_Å3": {"Cd": 14.4, "V": 8.0, "O": 14.6}}, "structure": {"cell": {"a": 10.372, "b": 10.285, "c": 5.277}, "sites": [["Cd", "4c", 0.0812, 0.25, 0.1912], ["V", "4c", 0.2891, 0.25, 0.7053], ["V", "8d", 0.1843, 0.5226, 0.7139], ["O", "4c", 0.4448, 0.25, 0.6889], ["O", "8d", 0.0365, 0.5737, 0.7317], ["O", "8d", 0.2203, 0.119, 0.4725], ["O", "8d", 0.2246, 0.1193, 0.9488]], "relaxed_in": "r²SCAN+U (U = 1 eV on V)", "starting_structure": "a calculated one from the Materials Project"}, "ground_state": {"method": "r²SCAN+U", "program": "our DFT code", "energy_above_hull_meV_per_atom": 8, "magnetic_order": "ferromagnetic"}, "run_times": {"this_property": ["Our DFT code, r²SCAN+U single point with Bader charges (44 atoms, 72 k-points, spin-polarised): 88 s on 16 vCPUs (AMD EPYC)."]}}